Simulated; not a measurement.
{"formula": "YPtSn", "space_group": "P-62m", "property": "relaxed structure and formation energy", "method": {"name": "r²SCAN", "program": "our DFT code", "known_error": "On alloys and other crystals with few anions or none in our tests, it missed measured formation enthalpies by 0.05 eV per atom and volumes by 1.5% on average."}, "notes": ["A learned potential took the relaxation's first steps, and DFT finished it. No distortion of lower symmetry was looked for, except any that an order of spins or orbitals brings, so the crystal may be unstable against one.", "The values with spin–orbit coupling rest on a further run, with no atom moved. All the others leave it out. In our tests on six compounds, our DFT code and VASP differed by 0.01 eV per atom on average in the coupling's effect on the formation energy.", "The hull is built from a list of measured and predicted phases of these elements, in the same method. Most of those were relaxed by a learned potential and then loosely by DFT, which in a few left the potential's cell as it was.", "In our tests the cohesive energies of 22 transition metals missed by 0.4 eV per atom on average, and a compound carries its elements' errors in proportion.", "The states at the Fermi level are averaged over about 0.1 eV.", "A label such as Pt1 counts that element's sites, in the structure's order.", "The formation energy is relative to hcp Y (ferromagnetic in r²SCAN, unlike the real metal; the moments lower it by about 40 meV per atom), fcc Pt and grey Sn.", "r²SCAN puts grey tin, the reference for Sn, about 0.1 eV per atom too far below white tin, the metal (against the real difference in Mehl et al., arXiv:2010.07168). So a metal's formation energy can be about 0.1 eV too high for each Sn atom, as our fit to measured intermetallics also finds, with a wide scatter. That changes its energy above the hull only where elemental Sn is a competing phase."], "structure": {"cell": {"a": 7.482, "c": 4.018}, "sites": [["Y", "3f", 0.4054, 0, 0], ["Pt", "1a", 0, 0, 0], ["Pt", "2d", "1/3", "2/3", 0.5], ["Sn", "3g", 0.7414, 0, 0.5]], "relaxed_in": "r²SCAN", "before_relaxation": {"source": "a calculated one from the Open Quantum Materials Database", "space_group": "P-62m", "cell": {"a": 7.515, "c": 4.025}, "sites": [["Y", "3f", 0.406, 0, 0], ["Pt", "1a", 0, 0, 0], ["Pt", "2d", "1/3", "2/3", 0.5], ["Sn", "3g", 0.7416, 0, 0.5]]}}, "values": {"formation_energy_eV_per_atom": -1.183, "energy_above_hull_meV_per_atom": 0, "cohesive_energy_eV_per_atom": 5.54, "band_gap_eV": 0.0, "states_at_fermi_level_per_eV_per_atom": 0.3, "unenhanced_sommerfeld_coefficient_mJ_per_K2_per_mol_of_atoms": 0.7, "density_g_per_cm3": 10.3, "volume_Å3_per_atom": 21.64, "magnetic_order": "none", "formation_energy_with_spin_orbit_eV_per_atom": -1.168, "band_gap_with_spin_orbit_eV": 0.0, "states_at_fermi_level_with_spin_orbit_per_eV_per_atom": 0.29, "dimensions_of_bonding": 3, "is_polar": false, "nearest_neighbours_Å": {"Pt–Sn": 2.79, "Y–Pt": 3.03}, "neighbours": {"Y": "5 Pt at 3.03 Å and 6 Sn (2 at 3.22 and 4 at 3.33 Å)", "Pt1": "6 Sn at 2.79 Å and 3 Y at 3.03 Å", "Pt2": "3 Sn at 2.82 Å and 6 Y at 3.03 Å", "Sn": "4 Pt (2 at 2.79 and 2 at 2.82 Å), 6 Y (2 at 3.22 and 4 at 3.33 Å) and 2 Sn at 3.35 Å"}, "shortest_distances_of_other_pairs_Å": {"Y–Y": 3.94}, "lowest_mixture_of_other_formulas": [{"formula": "YPt2Sn", "space_group": "P6_3/mmc", "share_of_atoms": 0.533, "formation_energy_eV_per_atom": -1.083, "structure_is_from": "the Materials Project"}, {"formula": "Y3PtSn3", "space_group": "C2/m", "share_of_atoms": 0.467, "formation_energy_eV_per_atom": -0.967, "structure_is_from": "Alexandria"}], "energy_above_that_mixture_meV_per_atom": -154}, "notes_on_the_results": {"notes": ["Another structure of this formula, one from the Materials Project in space group Pnma, lies 12 meV per atom above the crystal.", "The relaxed crystal is itself among the listed phases, one built by analogy with a form of TbPtSn.", "No lower state came from starting with parallel spins."]}, "run_times": {"relaxation_and_ground_state": ["Our DFT code, r²SCAN single point, 5 runs (9 atoms): from 7 s (225 k-points, light settings) to 30 s (588 k-points) on 4 vCPUs, summing to 1.7 min.", "Our DFT code, r²SCAN relaxation (9 atoms, 225 k-points, 5 steps): 26 s on 4 vCPUs (AMD EPYC 9R05).", "Our DFT code, r²SCAN single point with band energies (9 atoms, 270 k-points, bands at 120 k-points): 37 s on 4 vCPUs (Intel Xeon 6975P-C).", "Our DFT code, r²SCAN single point with density of states (9 atoms, 112 k-points, 896-point k-mesh for the density of states): 15 s on 4 vCPUs (AMD EPYC 9R45).", "Our DFT code, r²SCAN+SOC single point with density of states (9 atoms, 112 k-points, 896-point k-mesh for the density of states): 6 s on one H100 GPU.", "Together these used 12 vCPU-minutes and 6 s of an H100."]}}